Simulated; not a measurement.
{"material": "Hf0.5Zr0.5O2 with La on 3.12% of the cation sites, Ga on 3.12% of the cation sites and compensating vacancies on 1.56% of the O sites, stress-free", "wanted": "its permittivity, stiffness and piezoelectric constants", "series": ["Hf0.5Zr0.5O2 with 1 La on cation sites, 1 X on cation sites and 1 anion vacancy, in a cell of 32 formula units, stress-free: the element X changes", "Fluorite oxides with 1 La on cation sites, 1 Ga on cation sites and 1 anion vacancy, in a cell of 32 formula units, stress-free: the host changes", "Hf0.5Zr0.5O2 with 1 X on cation sites, 1 Ga on cation sites and 1 anion vacancy, in a cell of 32 formula units, stress-free: the element X changes", "Hf0.5Zr0.5O2 with n La on cation sites, n Ga on cation sites and n anion vacancies, in a cell of 32 formula units, stress-free: the number n changes"], "method": "Plane-wave PAW DFT in our DFT code, at 0 K, in a neutral periodic cell of 32 formula units, Hf15Zr15LaGaO63, with a smooth cutoff centred at 570 eV (510 in HSE06). Structures were searched with the learned potential PET-MAD, and relaxed on the forces of r²SCAN+rVV10. The cations are in one fixed quasi-random arrangement. Vacancies and guest anions are on the lowest sites that a search of each stress-free phase found. The search for the tetragonal phase leans against forms in which Hf and Zr lose their eighth bond, so such a form can lie lower. The cell's edges are relaxed and its angles held, but for the monoclinic one. Values in r²SCAN, PBEsol, LDA and HSE06 are each relaxed again in that functional, on its own lattice. Gaps are between the last filled and the first empty level on four k-points that include Γ, after a search for lower electronic states. Optical permittivities and Born charges are by perturbation theory, on k-points that our DFT code refines. The ions' harmonic response, the stiffness and the Berry phases are by finite differences on the k-point (¼, ¼, ¼), and in HSE06 on those four points.", "definitions": "Permittivities are relative and at fixed strain, stiffnesses are at fixed field, and piezoelectric constants are the proper ones. All are those of one domain, with no part from moving walls, hopping defects or a change of phase. Axes 1, 2 and 3 are x, y and z, which lie along or near each cell's a, b and c. In the polar phase a is the long axis, and c points along the polarisation as counted from the fluorite structure. The tetragonal phase has a cell like the fluorite's, and its fourfold axis is that of its largest shift, which is usually a. d33f is along c, with the plane across it clamped. A mean is a third of the trace. The effective polar frequency is that at which one vibration with all the Born charges' strength would give the ions' part of the permittivity. The shifts are means along axis 3, for a field or a strain along it, and linearity is tested only there. Coordinations are Hoppe's effective ones.", "known_errors": ["Mean errors of r²SCAN+rVV10 against measurements at room temperature, with marks that were set beforehand: monoclinic and polar fluorites' static permittivity, 17% on 4 values (mark 25%); bulk yttria-stabilised zirconia's static permittivity, 21% on 4 values (mark 20%) and 44% on 1 change with doping, which misses; doped tetragonal and cubic films' static permittivity, 41% on 6 values (mark 25%), which misses; yttria-stabilised zirconia's optical permittivity, 9% on 1 value (mark 10%).", "For HfO2 and its alloys alone, the sizes were off by these amounts: static permittivity −31 to +145% (8 values).", "For ZrO2 and its alloys alone, the sizes were off by these amounts: static permittivity −11 to +27% (6 values); optical permittivity +9% (1 value).", "Laboratories differ by up to about half on these permittivities. Stiffnesses, piezoelectric constants, strained films and uncompensated vacancies weren't checked against measurements.", "Against denser k-meshes, in one or two doped cells, the semilocal permittivities, stiffnesses and e33 moved by 0.2% at most, and the shears' e by under 2%, but the one k-point splits tetragonal HfO2's two equal principal values by up to 6%.", "In 16 polar cells VASP, along our DFT code's patterns of shifts, differed on average by 2.9% in the ions' part of ε33, 3.7% in e33 and 0.6% in C33.", "In 3 doped hafnias, the standard deviation between two or three quasi-random arrangements was 0 to 2% in the monoclinic phase's mean static permittivity, 1 to 5% in the polar one's, 18 to 39% in the tetragonal one's and 7 to 43% in e33.", "In 5 doped zirconias, the standard deviation between two or three quasi-random arrangements was 0 to 1% in the monoclinic phase's mean static permittivity, 1 to 10% in the polar one's, 2 to 7% in the tetragonal one's and 3 to 32% in e33."], "doubts": ["Some of these results are doubtful; see the notes after them."], "phases": {"polar orthorhombic (Pca2₁)": {"mean_static_permittivity": {"r²SCAN+rVV10": 23.3, "r²SCAN": 24.0, "PBEsol": 24.6, "LDA": 23.2, "HSE06": 23.2}, "static_permittivity_11_22_33": {"r²SCAN+rVV10": [21.0, 24.0, 24.9], "r²SCAN": [21.6, 24.9, 25.5], "PBEsol": [22.2, 25.9, 25.6], "LDA": [21.0, 24.4, 24.3], "HSE06": [20.9, 24.0, 24.7]}, "mean_optical_permittivity": {"r²SCAN+rVV10": 4.88, "r²SCAN": 4.85, "PBEsol": 5.31, "LDA": 5.32, "HSE06": 4.53}, "e33_C_per_m2": {"r²SCAN+rVV10": -1.7, "r²SCAN": -1.46, "PBEsol": -1.57, "LDA": -1.87, "HSE06": -1.38}, "e31_C_per_m2": {"r²SCAN+rVV10": -1.45, "r²SCAN": -1.65, "PBEsol": -1.4, "LDA": -1.19, "HSE06": -1.71}, "e32_C_per_m2": {"r²SCAN+rVV10": -1.75, "r²SCAN": -1.71, "PBEsol": -1.66, "LDA": -1.67, "HSE06": -1.65}, "e15_C_per_m2": {"r²SCAN+rVV10": -0.19, "r²SCAN": -0.23, "PBEsol": -0.18, "LDA": -0.13, "HSE06": -0.25}, "e24_C_per_m2": {"r²SCAN+rVV10": 0.53, "r²SCAN": 0.55, "PBEsol": 0.58, "LDA": 0.57, "HSE06": 0.48}, "d33_pm_per_V": {"r²SCAN+rVV10": -3.3, "r²SCAN": -2.3, "PBEsol": -3.0, "LDA": -4.2, "HSE06": -2.0}, "d31_pm_per_V": {"r²SCAN+rVV10": -1.9, "r²SCAN": -3.0, "PBEsol": -1.9, "LDA": -0.7, "HSE06": -3.4}, "d32_pm_per_V": {"r²SCAN+rVV10": -3.2, "r²SCAN": -3.0, "PBEsol": -3.1, "LDA": -3.1, "HSE06": -2.6}, "d15_pm_per_V": {"r²SCAN+rVV10": -2.2, "r²SCAN": -2.8, "PBEsol": -2.2, "LDA": -1.5, "HSE06": -3.1}, "d24_pm_per_V": {"r²SCAN+rVV10": 5.9, "r²SCAN": 6.2, "PBEsol": 6.9, "LDA": 6.4, "HSE06": 5.3}, "d33f_pm_per_V": {"r²SCAN+rVV10": -4.87, "r²SCAN": -4.09, "PBEsol": -4.62, "LDA": -5.45, "HSE06": -3.73}, "C11_C22_C33_GPa": {"r²SCAN+rVV10": [363, 355, 349], "r²SCAN": [348, 357, 358], "PBEsol": [349, 343, 340], "LDA": [375, 356, 344], "HSE06": [346, 369, 371]}, "C23_C13_C12_GPa": {"r²SCAN+rVV10": [111, 103, 138], "r²SCAN": [114, 99, 130], "PBEsol": [111, 104, 135], "LDA": [114, 114, 150], "HSE06": [117, 98, 129]}, "C44_C55_C66_GPa": {"r²SCAN+rVV10": [90, 87, 119], "r²SCAN": [88, 82, 114], "PBEsol": [83, 81, 112], "LDA": [88, 89, 121], "HSE06": [91, 81, 113]}, "Hill_bulk_and_shear_moduli_GPa": {"r²SCAN+rVV10": [197, 105], "r²SCAN": [194, 103], "PBEsol": [192, 99], "LDA": [203, 105], "HSE06": [197, 105]}, "gap_eV": {"r²SCAN+rVV10": 4.01, "r²SCAN": 4.02, "PBEsol": 3.52, "LDA": 3.52, "HSE06": 5.1}, "lattice_constants_A": {"r²SCAN+rVV10": [5.253, 5.031, 5.084], "r²SCAN": [5.268, 5.045, 5.101], "PBEsol": [5.245, 5.028, 5.079], "LDA": [5.2, 4.988, 5.034], "HSE06": [5.259, 5.042, 5.096]}, "what_explains_them_in_r²SCAN+rVV10": {"volume_per_cation_site_A3": 33.59, "density_g_per_cm3": 8.13, "by_element": {"La": {"coordination": 6.4, "bond_A": 2.414, "bader_charge_e": 2.12, "mean_born_charge_e": 4.24, "shift_against_O_pm_per_MV_per_cm": 0.89, "shift_against_O_pm_per_percent_of_strain": -1.91}, "Hf": {"coordination": 6.7, "bond_A": 2.128, "bader_charge_e": 2.73, "mean_born_charge_e": 5.22, "shift_against_O_pm_per_MV_per_cm": 0.81, "shift_against_O_pm_per_percent_of_strain": -1.11}, "Zr": {"coordination": 6.7, "bond_A": 2.144, "bader_charge_e": 2.69, "mean_born_charge_e": 5.31, "shift_against_O_pm_per_MV_per_cm": 0.84, "shift_against_O_pm_per_percent_of_strain": -1.14}, "Ga": {"coordination": 4.8, "bond_A": 1.969, "bader_charge_e": 1.99, "mean_born_charge_e": 3.51, "shift_against_O_pm_per_MV_per_cm": 0.6, "shift_against_O_pm_per_percent_of_strain": -2.33}, "O": {"coordination": 3.3, "bond_A": 2.132, "bader_charge_e": -1.35, "mean_born_charge_e": -2.63}}, "largest_shear_stress_that_the_held_shape_leaves_GPa": 0.5, "anions'_mean_polar_shift_A": 0.278, "vacancies'_and_guest_anions'_sites": [{"what": "anion vacancy", "bonded_sites": ["Hf", "La", "Zr"], "nearest_dopant_A": 2.0}], "effective_polar_frequency_per_cm": 302, "ions'_part_of_the_permittivity_33": {"linear": 20.1, "between fields of ±1 MV/cm": 20.1}, "with_the_ions_clamped": {"e33_C_per_m2": 0.56, "C33_GPa": 420}, "ions'_part_of_e33_C_per_m2": {"linear": -2.25, "between strains of ±0.5%": -2.26}}}, "tetragonal (P4₂/nmc)": {"mean_static_permittivity": {"r²SCAN+rVV10": 49.9, "r²SCAN": 47.2, "PBEsol": 47.7, "LDA": 34.9, "HSE06": 41.8}, "static_permittivity's_principal_values": {"r²SCAN+rVV10": [20.9, 55.4, 73.5], "r²SCAN": [19.8, 46.3, 75.4], "PBEsol": [21.8, 50.1, 71.2], "LDA": [26.8, 33.4, 44.5], "HSE06": [19.8, 41.3, 64.4]}, "mean_optical_permittivity": {"r²SCAN+rVV10": 4.87, "r²SCAN": 4.82, "PBEsol": 5.3, "LDA": 5.35, "HSE06": 4.51}, "gap_eV": {"r²SCAN+rVV10": 4.56, "r²SCAN": 4.59, "PBEsol": 4.07, "LDA": 4.02, "HSE06": 5.78}, "lattice_constants_A": {"r²SCAN+rVV10": [5.187, 5.079, 5.09], "r²SCAN": [5.222, 5.092, 5.106], "PBEsol": [5.174, 5.074, 5.083], "LDA": [5.078, 5.046, 5.046], "HSE06": [5.208, 5.085, 5.099]}, "share_of_Hf_and_Zr_with_eight_bonds_of_those_that_vacancies_allow": {"r²SCAN+rVV10": 0.8, "r²SCAN": 0.72, "PBEsol": 0.76, "LDA": 0.8, "HSE06": 0.69}, "no_value": {"r²SCAN+rVV10": "It's unstable against some strain, so nothing that rests on its stiffness is given."}, "what_explains_them_in_r²SCAN+rVV10": {"volume_per_cation_site_A3": 33.52, "density_g_per_cm3": 8.146, "by_element": {"La": {"coordination": 7.7, "bond_A": 2.443, "bader_charge_e": 2.15, "mean_born_charge_e": 4.23, "shift_against_O_pm_per_MV_per_cm": 6.65}, "Hf": {"coordination": 6.6, "bond_A": 2.138, "bader_charge_e": 2.74, "mean_born_charge_e": 5.28, "shift_against_O_pm_per_MV_per_cm": 3.57}, "Zr": {"coordination": 6.5, "bond_A": 2.145, "bader_charge_e": 2.69, "mean_born_charge_e": 5.35, "shift_against_O_pm_per_MV_per_cm": 4.19}, "Ga": {"coordination": 4.0, "bond_A": 1.878, "bader_charge_e": 2.0, "mean_born_charge_e": 3.26, "shift_against_O_pm_per_MV_per_cm": -1.83}, "O": {"coordination": 3.3, "bond_A": 2.135, "bader_charge_e": -1.36, "mean_born_charge_e": -2.65}}, "largest_shear_stress_that_the_held_shape_leaves_GPa": 0.7, "anions'_mean_tetragonal_shift_along_a_b_c_A": [0.26, 0.05, 0.01], "vacancies'_and_guest_anions'_sites": [{"what": "anion vacancy", "bonded_sites": ["Hf", "Hf", "Hf", "Zr"], "nearest_dopant_A": 4.3}], "effective_polar_frequency_per_cm": 193, "ions'_part_of_the_permittivity_33": {"linear": 67.7, "between fields of ±1 MV/cm": 89.8}}}, "monoclinic (P2₁/c)": {"mean_static_permittivity": {"r²SCAN+rVV10": 19.1, "r²SCAN": 19.6, "PBEsol": 20.1, "LDA": 19.0, "HSE06": 18.9}, "static_permittivity's_principal_values": {"r²SCAN+rVV10": [16.1, 20.1, 21.1], "r²SCAN": [16.6, 20.5, 21.6], "PBEsol": [17.0, 21.1, 22.3], "LDA": [16.0, 20.0, 21.1], "HSE06": [16.3, 19.7, 20.7]}, "mean_optical_permittivity": {"r²SCAN+rVV10": 4.7, "r²SCAN": 4.67, "PBEsol": 5.1, "LDA": 5.11, "HSE06": 4.36}, "Hill_bulk_and_shear_moduli_GPa": {"r²SCAN+rVV10": [181, 90]}, "gap_eV": {"r²SCAN+rVV10": 3.95, "r²SCAN": 4.01, "PBEsol": 3.48, "LDA": 3.43, "HSE06": 5.12}, "lattice_constants_A": {"r²SCAN+rVV10": [5.299, 5.119, 5.196], "r²SCAN": [5.33, 5.141, 5.195], "PBEsol": [5.301, 5.12, 5.187], "LDA": [5.244, 5.074, 5.154], "HSE06": [5.327, 5.144, 5.182]}, "what_explains_them_in_r²SCAN+rVV10": {"angles_deg": [90.0, 90.0, 98.8], "volume_per_cation_site_A3": 34.82, "density_g_per_cm3": 7.841, "by_element": {"La": {"coordination": 5.9, "bond_A": 2.366, "bader_charge_e": 2.13, "mean_born_charge_e": 4.32, "shift_against_O_pm_per_MV_per_cm": 0.72}, "Hf": {"coordination": 6.6, "bond_A": 2.122, "bader_charge_e": 2.72, "mean_born_charge_e": 5.16, "shift_against_O_pm_per_MV_per_cm": 0.55}, "Zr": {"coordination": 6.6, "bond_A": 2.138, "bader_charge_e": 2.68, "mean_born_charge_e": 5.22, "shift_against_O_pm_per_MV_per_cm": 0.57}, "Ga": {"coordination": 5.6, "bond_A": 2.025, "bader_charge_e": 2.03, "mean_born_charge_e": 3.68, "shift_against_O_pm_per_MV_per_cm": 0.87}, "O": {"coordination": 3.4, "bond_A": 2.131, "bader_charge_e": -1.35, "mean_born_charge_e": -2.6}}, "largest_shear_stress_that_the_held_shape_leaves_GPa": 1.0, "vacancies'_and_guest_anions'_sites": [{"what": "anion vacancy", "bonded_sites": ["Hf", "La", "Zr"], "nearest_dopant_A": 2.1}], "effective_polar_frequency_per_cm": 335, "ions'_part_of_the_permittivity_33": {"linear": 15.3, "between fields of ±1 MV/cm": 15.3}}}}, "changes": {"from": "Hf0.5Zr0.5O2, stress-free", "the polar phase's mean static permittivity": {"r²SCAN+rVV10": 0.4, "r²SCAN": 0.4, "PBEsol": 0.4, "LDA": 0.5, "HSE06": 0.5, "methods_agree_on_the_sign": "yes"}, "the polar phase's e33, in C/m²": {"r²SCAN+rVV10": -0.18, "r²SCAN": -0.09, "PBEsol": -0.13, "LDA": -0.26, "HSE06": -0.03, "methods_agree_on_the_sign": "yes"}, "the polar phase's d33 with its plane clamped, in pm/V": {"r²SCAN+rVV10": -0.99, "r²SCAN": -0.61, "PBEsol": -0.8, "LDA": -1.29, "HSE06": -0.41, "methods_agree_on_the_sign": "yes"}, "the tetragonal phase's mean static permittivity": {"r²SCAN+rVV10": -10.3, "r²SCAN": -30.1, "PBEsol": -15.7, "LDA": -11.3, "HSE06": -21.1, "methods_agree_on_the_sign": "yes"}, "the monoclinic phase's mean static permittivity": {"r²SCAN+rVV10": 0.6, "r²SCAN": 0.8, "PBEsol": 0.7, "LDA": 0.5, "HSE06": 0.8, "methods_agree_on_the_sign": "yes"}}, "r²SCAN+rVV10_structure_of_the_polar_phase": {"cell_A": [[10.506, 0.0, 0.0], [0.0, 10.062, 0.0], [0.0, 0.0, 10.168]], "fractional_positions": {"La": "0.9964 0.0137 0.9960", "Hf": "0.9811 0.9886 0.5029; 0.0140 0.7558 0.2495; 0.9820 0.4918 0.5069; 0.0153 0.2597 0.7446; 0.7311 0.7618 0.4965; 0.7295 0.2601 0.5075; 0.5179 0.7539 0.7491; 0.5155 0.7583 0.2492; 0.4910 0.4909 0.9995; 0.4828 0.4918 0.5012; 0.5210 0.2611 0.7523; 0.2638 0.9865 0.2541; 0.2332 0.7516 0.0006; 0.2312 0.7587 0.5008; 0.2527 0.2640 0.9906", "Zr": "0.0103 0.7512 0.7517; 0.9802 0.4790 0.9964; 0.0107 0.2657 0.2735; 0.7650 0.9876 0.7452; 0.7636 0.9898 0.2499; 0.7375 0.7542 0.9997; 0.7659 0.4912 0.2551; 0.7312 0.2604 0.0014; 0.4838 0.9871 0.9994; 0.4813 0.9901 0.5026; 0.5160 0.2574 0.2533; 0.2638 0.9841 0.7547; 0.2673 0.4920 0.7482; 0.2659 0.4925 0.2477; 0.2366 0.2563 0.4981", "Ga": "0.7625 0.5131 0.7218", "O": "0.8655 0.8513 0.8714; 0.8786 0.8475 0.6212; 0.8672 0.8550 0.3758; 0.8782 0.8425 0.1281; 0.9250 0.5709 0.8137; 0.8140 0.5907 0.5576; 0.9352 0.5859 0.3223; 0.8150 0.5798 0.0666; 0.8969 0.3077 0.8988; 0.8748 0.3599 0.6377; 0.8668 0.3537 0.3883; 0.8831 0.3516 0.1385; 0.9373 0.0770 0.7726; 0.8088 0.0833 0.5512; 0.9401 0.0832 0.3042; 0.8034 0.0902 0.0725; 0.6142 0.8894 0.8748; 0.6290 0.8941 0.6231; 0.6134 0.8943 0.3743; 0.6315 0.8920 0.1247; 0.6829 0.6548 0.8109; 0.5639 0.6620 0.5647; 0.6834 0.6628 0.3156; 0.5655 0.6596 0.0695; 0.6174 0.3877 0.8818; 0.6323 0.4023 0.6329; 0.6172 0.3947 0.3815; 0.6322 0.3948 0.1307; 0.6822 0.1555 0.8186; 0.5633 0.1627 0.5718; 0.6834 0.1622 0.3214; 0.5561 0.1583 0.0715; 0.3672 0.8499 0.8765; 0.3795 0.8527 0.6273; 0.3659 0.8521 0.3771; 0.3834 0.8550 0.1262; 0.4336 0.5891 0.8202; 0.3157 0.5895 0.5671; 0.4331 0.5872 0.3163; 0.3159 0.5821 0.0662; 0.3746 0.3560 0.8704; 0.3850 0.3535 0.6233; 0.3661 0.3561 0.3726; 0.3867 0.3550 0.1219; 0.4250 0.0944 0.8251; 0.3115 0.0879 0.5745; 0.4294 0.0885 0.3224; 0.2924 0.0860 0.0715; 0.1229 0.8783 0.8719; 0.1278 0.8943 0.6253; 0.1147 0.8932 0.3775; 0.1394 0.8784 0.1321; 0.1785 0.6523 0.8214; 0.0667 0.6578 0.5713; 0.1852 0.6594 0.3217; 0.0704 0.6420 0.0762; 0.1293 0.3936 0.8742; 0.1321 0.3910 0.6250; 0.1183 0.4021 0.3780; 0.1278 0.3507 0.1213; 0.1667 0.1474 0.8411; 0.0601 0.1673 0.5526; 0.1817 0.1585 0.3166"}}, "notes_on_the_results": {"doubts": ["In r²SCAN, PBEsol and HSE06 the tetragonal cell has distorted with the cell's own period, and only 69 to 76% of the Hf and Zr that could have eight bonds keep them. That can halve its permittivity.", "In r²SCAN+rVV10 the tetragonal cell would deform if it were wholly free, so its permittivity is only that of a held cell. The other methods weren't tested for that.", "The tetragonal phase's ions don't respond linearly to fields of ±1 MV/cm in r²SCAN+rVV10, so its linear values may hold only for much smaller ones."]}, "run_times": ["one phase's search with PET-MAD, and its r²SCAN+rVV10 relaxations in our DFT code, 6 runs (95 atoms): 720 to 2,315 s each on 8 vCPUs (AMD EPYC).", "r²SCAN+rVV10 relaxations and responses to fields and strains, for 3 phases, in our DFT code (95 atoms): 4,007 s on 16 vCPUs (AMD EPYC).", "the phases relaxed again in r²SCAN, in our DFT code, with steps from PET-MAD (95 atoms): 216 s on 8 vCPUs (AMD EPYC).", "r²SCAN relaxations and responses to fields and strains, for 3 phases, in our DFT code (95 atoms): 2,174 s on 16 vCPUs (AMD EPYC).", "the phases relaxed again in PBEsol, in our DFT code, with steps from PET-MAD (95 atoms): 184 s on 8 vCPUs (AMD EPYC).", "PBEsol relaxations and responses to fields and strains, for 3 phases, in our DFT code (95 atoms): 2,199 s on 16 vCPUs (AMD EPYC).", "the phases relaxed again in LDA, in our DFT code, with steps from PET-MAD (95 atoms): 211 s on 8 vCPUs (AMD EPYC).", "LDA relaxations and responses to fields and strains, for 3 phases, in our DFT code (95 atoms): 1,596 s on 16 vCPUs (AMD EPYC).", "HSE06 relaxations and responses to fields and strains, for 3 phases, in our DFT code (95 atoms): 442 s on one H200."]}